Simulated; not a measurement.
{"formula": "YScCu4", "space_group": "Immm", "property": "Bader charges", "method": {"name": "r²SCAN, with Bader's analysis of the density", "program": "our DFT code", "known_error": "In our tests on over 100 crystals, our DFT code's and VASP's mean charges of an element differed by 0.01 e in the median, and by about 0.3 e at most, in perchlorates, where our DFT code's match a calculation with all the electrons."}, "notes": ["A Bader charge is not an oxidation state: in a salt it's usually smaller, and in an alloy it also counts how the atoms share the space.", "Our own script averages the atoms' charges, and gives any maximum of the density on a bond between two like atoms of a non-metal or metalloid to those atoms.", "Electrons between the atoms, as in an electride, count as an atom's unless the density has a maximum there."], "values": {"mean_charges_e": {"Y": 1.66, "Sc": 1.59, "Cu": -0.81}, "mean_basin_volumes_Å3": {"Y": 15.2, "Sc": 11.7, "Cu": 18.6}}, "structure": {"cell": {"a": 4.108, "b": 6.729, "c": 7.322}, "sites": [["Y", "2a", 0, 0, 0], ["Sc", "2d", 0.5, 0, 0.5], ["Cu", "8l", 0, 0.2337, 0.335]], "relaxed_in": "r²SCAN", "starting_structure": "a calculated one from the Alexandria database"}, "ground_state": {"method": "r²SCAN", "program": "our DFT code", "energy_above_hull_meV_per_atom": 49, "magnetic_order": "none"}, "run_times": {"this_property": ["Our DFT code, r²SCAN single point with Bader charges (6 atoms, 1,008 k-points): 27 s on 4 vCPUs (AMD EPYC)."]}}